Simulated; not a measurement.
{"guest": "Ga", "face": "γ-TiAl(110)", "about": "Ga in place of Ti, from the face inwards. That bears on whether it gathers at the face of a growing film of TiAl, or is buried in it. The face was cut from the crystal with a = 2.81, c = 4.06 Å, with Al outermost. Its indices are those of the usual four-atom cell, whose a is √2 times that one. In r²SCAN+rVV10 a thinner clean slab has a lower magnetic state, which isn't used.", "method": "Plane-wave PAW DFT in VASP 6.6.1, with its usual datasets at 450 eV. rev-vdW-DF2 made the structures, from the proposals of the learned potential PET-MAD. RPBE, BEEF-vdW and r²SCAN+rVV10 are single points on those, with all lengths scaled to each one's own lattice. The face is an ideal one, in a small cell with no other defect, and energies are electronic unless they say otherwise. The slab is Al30Ti24, 11.2 Å thick with its lowest 18 atoms held, in a cell of 0.68 nm² by 24.7 Å. Its k-mesh is 3×3 for structures and 4×4 shifted for energies, which are extrapolated from a Gaussian smearing of 0.2 eV, and have a dipole correction. The slab's runs have no spin, and each state was tested for a magnet from one start in rev-vdW-DF2. Against rev-vdW-DF2's, lengths are +1.2% in RPBE, +0.4% in BEEF-vdW, +0.0% in r²SCAN+rVV10. The guest is counted from GaH3 less 3/2 H2, in the gas, and the atom that it replaces from solid Ti, which needn't be in equilibrium with this compound.", "search": "One Ti atom was replaced in each of 2 of its planes. At each site, PET-MAD relaxed 32 starts up to 1.5 Å off the site, and DFT the lowest one or two that stayed within 2.4 Å of it and left the other atoms on theirs. Any structure in which whole planes of the film had slid was set aside, even if lower, since these values are for the unfaulted film. The guest may be lower between the atoms, on top of the face, or where a neighbour has filled the site, none of which is sought here, and nor is any barrier.", "known_errors": ["Our check against measurements, mostly quoted ones, had only lone atoms in pure metals, with no halogen and only two on a lattice site. It added the interstitials' zero-point energies. For the deepest H's energy against the enthalpy of solution in the bulk, in 14 cases (H), rev-vdW-DF2 was off by a mean 0.11 eV (24% of their mean size), and by 21% in the changes between them, which met our mark. The first figure is 42% in RPBE, 52% in BEEF-vdW and 23% in r²SCAN+rVV10. For the face's state against the deepest, beside the enthalpy of segregation, in 15 cases (C, S, Si and H), rev-vdW-DF2 was off by a mean 0.29 eV (23% of their mean size), and by 56% in the changes between them, which missed our mark. The first figure is 25% in RPBE, 25% in BEEF-vdW and 30% in r²SCAN+rVV10. Those on a lattice site were off by 0.70 eV (50%) and 0.75 eV (79%), against measurements that we had marked beforehand as weak.", "In random samples, the differences between a case's states and tops moved by a mean 0.01 eV (1% of their mean size) and at most 0.10 eV, in 174 cases, with two more k-points each way in rev-vdW-DF2. Lone atoms' formation energies then moved by a mean 0.01 eV (1% of their mean size) and at most 0.14 eV, in 171 cases. The Bader charges' grid wasn't tested.", "Our DFT code, a second code with its own datasets, differed on the energies between states and tops by a mean 0.02 eV (1% of their mean size) and at most 0.14 eV, in 122 cases, and in r²SCAN+rVV10 by a mean 0.02 eV (1% of their mean size) and at most 0.15 eV, in 122 cases. It didn't repeat the formation energies.", "On lattice sites, a larger slab moved those differences in rev-vdW-DF2 by a mean 0.11 eV (13% of their mean size) and at most 0.53 eV, in 18 cases, and the formation energies by a mean 0.09 eV (5% of their mean size) and at most 0.59 eV, in 20 cases.", "Between the atoms, a larger slab moved those differences in rev-vdW-DF2 by a mean 0.08 eV (4% of their mean size) and at most 0.37 eV, in 9 cases, and the formation energies by a mean 0.05 eV (4% of their mean size) and at most 0.20 eV, in 9 cases.", "With three times the starts, on the same potential, 1 of 119 states and 1 of 15 tops were new or over 0.05 eV lower."], "sites": [{"site_under_the_outermost_atoms_Å": 1.3, "the_guest_lies": "in the site", "formation_energy_eV": {"rev-vdW-DF2": -1.65, "RPBE": -1.28, "BEEF-vdW": -1.45, "r²SCAN+rVV10": -1.62, "range": "0.37 eV, 25% of their mean size", "signs": "agree"}, "energy_over_that_at_4.2_Å_eV": {"rev-vdW-DF2": -0.21, "RPBE": -0.19, "BEEF-vdW": -0.22, "r²SCAN+rVV10": -0.14, "range": "0.08 eV, 42% of their mean size", "signs": "agree"}, "in_rev-vdW-DF2": {"move_off_the_site_Å": 0.41, "height_over_the_clean_face's_outermost_atoms_Å": -0.9, "nearest_neighbours_Å": {"Al": [2.7, 2.71, 2.72, 2.72, 3.07, 3.07, 3.08, 3.08], "Ti": [2.75, 2.75, 3.13]}, "bader_charge_e": -0.95, "largest_move_of_a_film_atom_Å": 0.14, "it_and_its_neighbours_Å": "Ga 0.00 0.00 -0.90; Al 2.48 -0.57 0.02; Al -2.48 0.57 0.02; Al -1.59 -2.01 0.00; Al 1.59 2.01 0.00; Ti -0.90 2.56 -1.34; Ti 0.90 -2.56 -1.34; Al -2.38 0.66 -2.74; Al 2.38 -0.66 -2.74; Al 1.47 2.00 -2.73; Al -1.47 -2.00 -2.73; Ti 0.00 0.00 -4.03"}}, {"site_under_the_outermost_atoms_Å": 4.2, "the_guest_lies": "in the site", "formation_energy_eV": {"rev-vdW-DF2": -1.44, "RPBE": -1.09, "BEEF-vdW": -1.23, "r²SCAN+rVV10": -1.48, "range": "0.39 eV, 30% of their mean size", "signs": "agree"}, "in_rev-vdW-DF2": {"move_off_the_site_Å": 0.01, "height_over_the_clean_face's_outermost_atoms_Å": -4.15, "nearest_neighbours_Å": {"Ti": [2.69, 2.71, 2.72, 2.72], "Al": [2.86, 2.86, 2.86, 2.86, 2.87, 2.87, 2.88, 2.88]}, "bader_charge_e": -0.88, "largest_move_of_a_film_atom_Å": 0.12, "it_and_its_neighbours_Å": "Ga 0.00 0.00 -4.15; Ti 0.00 0.00 -6.84; Ti 0.00 0.00 -1.44; Ti 0.91 -2.56 -4.16; Ti -0.91 2.56 -4.16; Al 2.40 -0.65 -5.56; Al 1.49 2.01 -5.54; Al -2.40 0.65 -5.56; Al -1.49 -2.01 -5.54; Al 2.41 -0.65 -2.73; Al -2.41 0.65 -2.73; Al -1.49 -2.02 -2.74; Al 1.49 2.02 -2.74"}}], "run_times": ["rev-vdW-DF2 single points on a crystal at several volumes in VASP, 2 runs (2 atoms): 267 to 539 s each on 16 vCPUs (AMD EPYC, Intel Xeon).", "RPBE single points on a crystal at several volumes in VASP, 2 runs (2 atoms): 44 to 63 s each on 16 vCPUs (AMD EPYC).", "BEEF-vdW single points on a crystal at several volumes in VASP, 2 runs (2 atoms): 256 to 542 s each on 16 vCPUs (AMD EPYC, Intel Xeon).", "r²SCAN+rVV10 single points on a crystal at several volumes in VASP, 2 runs (2 atoms): 143 to 160 s each on 16 vCPUs (AMD EPYC).", "a search with the learned potential PET-MAD, 3 runs (54 atoms): 41 to 43 s each on 16 vCPUs (AMD EPYC).", "rev-vdW-DF2 relaxation of a slab in VASP, with the learned potential PET-MAD choosing the steps, 4 runs (54 atoms): 562 to 910 s each on 16 vCPUs (AMD EPYC, Intel Xeon).", "rev-vdW-DF2 single point on a slab in VASP, with Bader's charges by critic2, 3 runs (54 atoms): 515 to 702 s each on 16 vCPUs (AMD EPYC, Intel Xeon).", "RPBE, BEEF-vdW and r²SCAN+rVV10 single points on a slab in VASP, 3 runs (54 atoms): 2,969 to 4,320 s each on 16 vCPUs (Intel Xeon).", "rev-vdW-DF2 test for spin in VASP, 3 runs (54 atoms): 1,008 to 1,442 s each on 16 vCPUs (AMD EPYC).", "rev-vdW-DF2 relaxation of a molecule, and its single points in four functionals, in VASP, 2 runs (2 to 4 atoms): 132 to 321 s each on 16 vCPUs (AMD EPYC)."]}